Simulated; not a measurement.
{"material": "amorphous Fe₈₀P₂₀", "nominal_atomic_percent": {"Fe": 80.0, "P": 20.0}, "how_its_cells_were_made": "The learned potential PET-OMat-S 1.0 cooled 4 melts of about 100 atoms (starting temperature 1500 to 1600 K) at 16 to 17 K/ps, with its pressure corrected to DFT's, to 45% of their starting temperature, and then to 300 K in a few ps. VASP, in r²SCAN at one k-point, with collinear spin from a ferromagnetic start, then relaxed each glass's atoms and volume at 0 K. So fast a quench leaves more disorder than a real glass has, and the composition may really crystallise or unmix.", "cell": "Number 3 of 4. One cell's values scatter about the glass's.", "atoms_in_the_cell": {"Fe": 80, "P": 20}, "structure": {"method": "A learned potential's quench, relaxed in r²SCAN by VASP.", "cubic_cell_side_angstrom": 10.581, "positions_angstrom": {"Fe": [[7.29, 1.26, 3.22], [7.66, 2.04, 7.62], [6.06, 0.06, 1.04], [8.39, 3.63, 2.41], [8.72, 5.61, 8.26], [4.59, 8.48, 3.88], [7.27, 6.41, 2.08], [10.03, 1.14, 6.0], [3.67, 1.12, 0.35], [5.58, 1.54, 5.05], [9.01, 5.11, 0.62], [2.13, 5.13, 10.1], [0.63, 3.93, 1.52], [10.37, 9.0, 5.63], [6.36, 4.05, 1.22], [9.92, 6.22, 5.84], [1.64, 2.41, 10.03], [0.58, 6.49, 0.81], [9.97, 2.02, 3.16], [1.14, 0.98, 1.45], [7.84, 5.33, 4.4], [5.24, 7.8, 9.26], [8.6, 10.02, 7.37], [3.19, 6.32, 8.28], [9.32, 7.81, 1.69], [3.26, 10.1, 2.11], [5.83, 10.44, 8.97], [7.68, 7.31, 6.32], [10.11, 4.18, 4.36], [9.9, 9.03, 10.03], [1.23, 7.64, 9.26], [9.93, 3.78, 6.9], [6.16, 3.71, 3.68], [0.56, 10.02, 8.02], [1.93, 10.54, 6.11], [8.75, 7.69, 4.09], [10.46, 4.28, 9.54], [3.33, 0.88, 4.29], [5.92, 5.78, 7.91], [4.57, 10.44, 6.62], [6.95, 6.22, 10.27], [5.26, 8.05, 1.39], [9.11, 10.53, 1.57], [7.43, 8.75, 0.32], [9.87, 7.8, 7.77], [1.99, 8.82, 3.98], [3.04, 7.65, 0.19], [9.71, 2.37, 0.54], [0.95, 0.39, 3.8], [3.4, 2.33, 6.36], [7.23, 9.12, 2.7], [4.1, 3.75, 8.49], [2.5, 2.53, 2.5], [5.7, 3.57, 6.3], [9.92, 1.99, 8.51], [8.09, 2.92, 5.04], [3.8, 3.43, 0.23], [2.01, 10.02, 10.12], [8.12, 0.48, 9.71], [3.14, 6.5, 4.69], [7.65, 8.07, 8.68], [4.51, 5.77, 10.51], [0.7, 6.72, 3.74], [1.61, 5.03, 5.88], [3.19, 1.02, 8.5], [2.65, 5.46, 1.97], [1.53, 7.62, 6.55], [3.17, 8.96, 8.18], [1.07, 8.93, 1.46], [3.76, 3.72, 4.41], [4.9, 1.92, 2.36], [1.77, 3.72, 7.93], [5.04, 6.1, 2.97], [8.06, 3.38, 9.71], [6.66, 9.51, 5.05], [5.63, 5.69, 5.32], [8.96, 10.46, 4.17], [5.86, 2.04, 9.97], [4.65, 7.47, 6.65], [1.32, 2.55, 5.05]], "P": [[5.36, 10.48, 3.3], [1.26, 1.7, 7.31], [4.39, 4.12, 2.24], [9.16, 6.99, 10.03], [3.85, 4.94, 6.52], [7.68, 0.81, 5.7], [4.27, 9.55, 10.41], [10.4, 9.01, 3.3], [1.65, 4.47, 3.68], [3.05, 7.58, 2.46], [6.53, 7.37, 4.17], [6.25, 8.97, 7.26], [7.5, 1.9, 1.03], [0.63, 5.78, 7.86], [7.68, 4.68, 6.54], [5.95, 4.26, 9.59], [9.45, 5.71, 2.75], [3.28, 8.85, 5.7], [10.56, 0.52, 10.14], [5.29, 1.81, 7.67]]}}, "density": {"method": "The volume that VASP's r²SCAN gave after the learned potential's quench.", "known_error": "Against 31 measured amorphous metals it was 3% high on average, and its root-mean-square error in a change was 9%.", "g_per_cm3": 7.13}}